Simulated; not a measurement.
{"formula": "Sc2VIr5B2", "space_group": "P4/mbm", "property": "pair of antisites", "of": {"defect": "Sc and V on each other's sites", "charge": 0}, "method": {"name": "r²SCAN supercell, relaxed in a fixed cell", "program": "dft", "known_error": "It wasn't checked against measurement; in our tests larger cells changed it by up to 0.52 eV, and may change it by more where the two atoms aren't neighbours or leave their sites."}, "notes": ["Two nearby atoms of unlike elements, from among B, Ir, Sc and V, were exchanged in an antiferromagnetic supercell of 80 atoms that repeats every 11.2 Å, and all atoms were relaxed in the fixed cell.", "An element's sites are numbered in the order in which the structure lists them.", "The values leave out spin–orbit coupling.", "The remaining notes are on the crystal's structure and ground state.", "r²SCAN can give a metal moments that are too large, or that the real one lacks, and can choose the wrong order."], "caution": "Some of these results are doubtful; see the notes after them.", "values": {"energy_to_exchange_two_nearby_atoms_eV": 0.88}, "structure": {"cell": {"a": 9.37, "c": 3.065}, "sites": [["Sc", "4g", 0.1765, 0.6765, 0], ["V", "2a", 0, 0, 0], ["Ir", "2c", 0, 0.5, 0.5], ["Ir", "8j", 0.0706, 0.2184, 0.5], ["B", "4g", 0.3775, 0.8775, 0]], "relaxed_in": "r²SCAN", "starting_structure": "a measured one from the Crystallography Open Database"}, "ground_state": {"method": "r²SCAN", "program": "dft", "energy_above_hull_meV_per_atom": 19, "magnetic_order": "antiferromagnetic"}, "notes_on_the_results": {"notes": ["Those differ slightly, which adds to the error of any difference between the runs, and can by itself fail a check.", "The cheapest pair that stays exchanged is Sc–V (3.45 Å), whose exchange takes 0.88 eV.", "The mean distance to the atoms that were nearest to each site goes from 2.86 to 2.85 Å with V on Sc's site (10 Ir and 3 B, which end at 2.51 to 3.01 Å) and from 2.64 to 2.70 Å with Sc on V's site (8 Ir).", "The exchanged atoms' moments: V +1.8 μB, against +1.2 on its own site. Each is counted in a sphere whose size follows the atom's shortest bond, so part of a change can come from that. It has a net moment of 0.10 μB.", "A learned potential (PET-OMat) gave DFT its first guesses, and found no other low minimum by pushing the atoms around this pair, leaving aside any in which it goes back. Also relaxed: Ir2–V (2.64 Å), 0.64 eV higher; Ir1–V (4.93 Å), 0.80 eV higher; B–Ir2 (2.19 Å), 2.05 eV higher; B–Sc (4.18 Å), 3.97 eV higher; B–Ir2 (4.56 Å), 4.06 eV higher; B–Ir2 (4.86 Å), 4.51 eV higher. Part of that comparison is only on the relaxation's coarser k-points. The calculation didn't finish for B–Ir2 (4.47 Å), which might be lower. B–Sc (2.85 Å) and B–Sc (2.66 Å) don't count, since on relaxing one of the two atoms goes back to its own site. Further pairs were relaxed only with that potential, which puts B–Ir1 (2.23 Å), Ir2–Sc (2.85 Å), B–V (3.72 Å) and 3 more higher, though it can misrank them."]}, "run_times": {"this_property": ["The learned potential PET-OMat, relaxations of a supercell with an antisite pair, 2 runs (80 atoms): 68 s (11 defect positions) and 76 s (5 defect positions) on 16 vCPUs.", "r²SCAN relaxation in a fixed cell, 9 runs (80 atoms, 3×3×3 k-mesh, spin-polarised): from 6.2 min (4 steps) to 34 min (21 steps) on 16 vCPUs (Intel Xeon), summing to 3.1 h.", "r²SCAN single point, 24 runs (spin-polarised): from 17 s (20 atoms, 108 k-points) to 22 min (80 atoms, 144 k-points) on 16 vCPUs, summing to 2.7 h.", "r²SCAN single point, 3 runs (80 atoms, 144 k-points, spin-polarised): 10 to 14 min each on 32 vCPUs (Intel Xeon), summing to 36 min.", "r²SCAN relaxation in a fixed cell, 2 runs (80 atoms, 3×3×3 k-mesh, spin-polarised, 9 steps): 3.0 to 3.1 h each on 16 vCPUs (Intel Xeon).", "r²SCAN relaxation in a fixed cell, with its SCF unconverged, 2 runs (80 atoms, 3×3×3 k-mesh, spin-polarised, 3 steps): 2.8 to 6.0 h each on 16 vCPUs (Intel Xeon).", "r²SCAN relaxation in a fixed cell, out of memory (80 atoms, 3×3×3 k-mesh, spin-polarised): 3 s on 32 vCPUs (Intel Xeon).", "Together these used 353 vCPU-hours.", "Its runs, timed or not, include those on the perfect crystal."]}}